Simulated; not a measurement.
{"formula": "Rb3CePu3S8", "space_group": "R-3m", "property": "electric field gradients and quadrupole couplings", "method": {"name": "r²SCAN+rVV10", "program": "dft", "known_error": "In our tests on 74 crystals, none a known magnet or with a U, 83 quadrupole couplings lay typically 10% from the measured ones, but small ones can be far off, and in four salts with nearly degenerate d orbitals Fe's Mössbauer splittings were mostly 1.6 to 3 times too large."}, "notes": ["The gradients are for atoms at rest. Vzz is the tensor's principal value of largest size. A coupling is the size of eQVzz/h, for the isotope's tabulated quadrupole moment Q (Stone, IAEA, INDC(NDS)-0833, 2021). A site's number counts its element's sites in the structure's order.", "Spin–orbit coupling is left out, which can move the gradients at and beside Ce and Pu. In our tests it moved some heavy elements' by next to nothing, and Bi's in Bi₂Se₃ by over half.", "The gradients are those of the magnetic state, whose order, uneven filling of the orbitals or slight distortion can give a site a gradient or an asymmetry that the structure's symmetry forbids. Where it makes a site's atoms differ, the largest is given. An NQR line leaves out the hyperfine field of that order, which would split it.", "The remaining notes are on the crystal's structure and ground state.", "r²SCAN leaves the 4f electron of trivalent Ce at the Fermi level, which can make an insulator a metal. A partly filled 4f shell has several states in r²SCAN, and a calculation can end in one that is up to 0.1 eV per atom above the lowest.", "A partly filled 5f shell has several states in r²SCAN, and a calculation can end in one that is up to 0.1 eV per atom above the lowest, with another gap and another ranking of the magnetic orders.", "r²SCAN+rVV10 can give a metal moments that are too large, or that the real one lacks, and can choose the wrong order."], "caution": "Some of these results are doubtful; see the notes after them.", "values": {"sites": {"Rb": {"Vzz_1e21_V_per_m2": -5.22, "asymmetry": 0.5, "Vzz_axis": "along c", "isotope": "87Rb", "quadrupole_coupling_size_MHz": 16.9, "highest_NQR_line_MHz": 8.77}, "Ce": {"Vzz_1e21_V_per_m2": null}, "Pu": {"Vzz_1e21_V_per_m2": null}, "S1": {"Vzz_1e21_V_per_m2": -0.18, "asymmetry": 0.0, "isotope": "33S", "quadrupole_coupling_size_MHz": 0.299, "highest_NQR_line_MHz": 0.15}, "S2": {"Vzz_1e21_V_per_m2": -1.31, "asymmetry": 0.23, "isotope": "33S", "quadrupole_coupling_size_MHz": 2.21, "highest_NQR_line_MHz": 1.11}}}, "structure": {"cell": {"a": 8.233, "c": 22.953}, "sites": [["Rb", "9d", 0.5, 0, 0.5], ["Ce", "3a", 0, 0, 0], ["Pu", "9e", 0.5, 0, 0], ["S", "6c", 0, 0, 0.2687], ["S", "18h", 0.166, 0.834, 0.6034]], "relaxed_in": "r²SCAN+rVV10", "starting_structure": "a calculated one from the Alexandria database"}, "ground_state": {"method": "r²SCAN+rVV10", "program": "dft", "energy_above_hull_meV_per_atom": 11, "magnetic_order": "ferromagnetic", "kind_of_order_is_decided_in_this_method": false}, "notes_on_the_results": {"notes": ["In 10²¹ V/m², Vzz comes out as +6.71 (asymmetry 0.00) at Ce and −17.7 (asymmetry 0.74) at Pu. That isn't given as a value, since the f shell may be partly filled, and this calculation can't be relied on for which of its orbitals are filled.", "At S1 and S2, a coarser mesh of k-points may change the gradient by up to a quarter, or by 0.04 × 10²¹ V/m² where it is small.", "The remaining notes are on the crystal's structure and ground state.", "The ground state's moments on plutonium are the spins alone, without the orbital moments that spin–orbit coupling brings. The real moments on plutonium, and their order, may be quite different, or they may vanish.", "The magnetic order is undecided, since the lowest states are too close to rank with confidence.", "The ground state's Fermi level lies less than 0.1 eV below a gap of about 0.5 eV, with 1 hole between them for every 15 atoms. r²SCAN puts the filled 5f levels of plutonium too high and the empty ones too low, which can close a gap, and then makes its magnetic order unreliable."]}, "run_times": {"this_property": ["r²SCAN+rVV10 single point with electric field gradients, 2 runs (15 atoms, spin-polarised): 3.2 min (6×6×6 k-mesh) and 3.8 min (448 k-points) on 16 vCPUs (Intel Xeon)."]}}